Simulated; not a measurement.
{"formula": "YMn2Se4", "space_group": "Cmcm", "property": "Bader charges", "method": {"name": "r²SCAN, with Bader's analysis of the density", "program": "our DFT code", "known_error": "In our tests on over 100 crystals, our DFT code's and VASP's mean charges of an element differed by 0.01 e in the median, and by about 0.3 e at most, in perchlorates, where our DFT code's match a calculation with all the electrons."}, "notes": ["Sites are numbered by element in the order of the structure's list, and are given only where an element's atoms differ by 0.05 e or more.", "A Bader charge is not an oxidation state: in a salt it's usually smaller, and in an alloy it also counts how the atoms share the space.", "Our own script averages the atoms' charges, and gives any maximum of the density on a bond between two like atoms of a non-metal or metalloid to those atoms.", "Electrons between the atoms, as in an electride, count as an atom's unless the density has a maximum there.", "The remaining notes are on the crystal's structure and ground state.", "Without a U, r²SCAN can turn an insulating sulfide or selenide with moments into a metal, as r²SCAN did GaV₄S₈ in our tests, though most such metals had no gap in HSE06 either.", "r²SCAN can give a metal moments that are too large, or that the real one lacks, and can choose the wrong order."], "structure": {"cell": {"a": 3.865, "b": 12.644, "c": 12.604}, "sites": [["Y", "4c", 0, 0.1122, 0.25], ["Mn", "8f", 0, 0.3674, 0.066], ["Se", "4a", 0, 0, 0], ["Se", "4c", 0, 0.4483, 0.25], ["Se", "8f", 0, 0.2769, 0.6148]], "relaxed_in": "r²SCAN", "starting_structure": "a calculated one from the Alexandria database"}, "values": {"mean_charges_e": {"Y": 1.95, "Mn": 1.21, "Se": -1.09}, "charges_of_unlike_sites_e": {"Se1": -1.04, "Se2": -1.11, "Se3": -1.11}, "mean_basin_volumes_Å3": {"Y": 15.3, "Mn": 11.9, "Se": 28.7}}, "ground_state": {"method": "r²SCAN", "program": "our DFT code", "energy_above_hull_meV_per_atom": 34, "magnetic_order": "ferromagnetic"}, "run_times": {"this_property": ["Our DFT code, r²SCAN single point with Bader charges (14 atoms, 324 k-points, spin-polarised): 62 s on 16 vCPUs (AMD EPYC)."]}}